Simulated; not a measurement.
{"formula": "BaCaTe2", "space_group": "C2/m", "property": "effective masses", "method": {"name": "r²SCAN+rVV10 without spin–orbit coupling or phonons, as the bare bands' conductivity masses, averaged over each edge's carriers at 300 K", "program": "The DFT code and BoltzTraP2 26.3.1", "known_error": "In our tests against HSE06 with spin–orbit coupling, r²SCAN's mean masses were 8% off for the electrons of 12 semiconductors and 13% off for the holes of nine, which were mostly too light."}, "notes": ["A carrier's mass is the harmonic mean over directions.", "The distance to the next band is the least at one k-point, among the states within 0.1 eV of the edge.", "Spin–orbit coupling on its heavy atoms can change the masses markedly.", "Coordinates of k are in the reciprocal axes of the conventional cell.", "The remaining notes are on the crystal's structure and ground state.", "The gap in r²SCAN+rVV10 is typically 20 to 30% too narrow, by our tests.", "With spin–orbit coupling a gap in r²SCAN+rVV10 is usually too narrow, so it needn't be nearer the real one than the gap without."], "caution": "The crystal's structure or ground state is in some doubt; see the notes after the results.", "structure": {"cell": {"a": 15.675, "b": 4.723, "c": 8.223, "beta": 100.07}, "sites": [["Ba", "4i", 0.1308, 0, 0.3733], ["Ca", "4i", 0.3792, 0, 0.1235], ["Te", "2a", 0, 0, 0], ["Te", "2d", 0, 0.5, 0.5], ["Te", "4i", 0.2417, 0, 0.7777]], "relaxed_in": "r²SCAN+rVV10", "starting_structure": "a calculated one from the Alexandria database"}, "values": {"electron_mass_mₑ": 0.39, "electron_masses_by_direction_mₑ": {"at 3° from [10−1]": 0.34, "along b": 0.35, "at 28° from the normal to the ab plane": 0.52}, "electron_density_of_states_mass_mₑ": 0.71, "effective_density_of_conduction_states_at_300_K_per_cm3": 1.5e+19, "conduction_bottom_at": "zone-boundary point k = (1, 0, 0)", "distance_to_the_next_conduction_band_eV": 0.69, "hole_mass_mₑ": 0.63, "hole_masses_by_direction_mₑ": {"at 11° from the normal to the ab plane": 0.46, "along b": 0.76, "at 11° from a": 0.77}, "hole_density_of_states_mass_mₑ": 0.71, "effective_density_of_valence_states_at_300_K_per_cm3": 1.5e+19, "valence_top_at": "Γ", "distance_to_the_next_valence_band_eV": 0.0}, "ground_state": {"method": "r²SCAN+rVV10", "program": "dft", "energy_above_hull_meV_per_atom": 45, "magnetic_order": "none"}, "notes_on_the_results": {"notes": ["The remaining notes are on the crystal's structure and ground state.", "Another structure of this formula, one from Alexandria in space group R-3m, lies 20 meV per atom below the crystal."]}, "run_times": {"this_property": ["r²SCAN+rVV10 single point with band energies, 5 runs (8 atoms, 36 k-points): from 7 s (bands at 58 k-points) to 19 s (bands at 320 k-points) on 16 vCPUs (Intel Xeon), summing to 71 s.", "r²SCAN+rVV10 single point with band energies (8 atoms, 36 k-points, bands at 27 k-points): 9 s on 4 vCPUs (AMD EPYC).", "BoltzTraP2, band interpolation and Boltzmann transport (8 atoms, 5 bands, 599 irreducible k-points): 26 s on 4 vCPUs (Intel Xeon).", "Together these used 21 vCPU-minutes."]}}